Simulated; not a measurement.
{"formula": "PbPdBr5", "space_group": "C2/c", "property": "magnetic ground state among collinear orders", "method": {"name": "r²SCAN+rVV10", "program": "dft", "known_error": "On insulators without a U in our tests, it told rightly whether a magnet has a net moment or is an antiferromagnet in 124 of 135, missed measured ordered moments by 0.4 μB on average, and gave an order to 9 of 22 that really have none. Its competing phases and elements may have used any of our builds. Put on one zero, their energies agreed within 0.13 meV per atom in nine of ten, but about one magnetic run in fifty ended in another state."}, "notes": ["The moments are spins alone, and a site's is that within a sphere whose radius is about 0.4 of its atom's shortest bond.", "The ground state leaves out spin–orbit coupling, which may narrow or close its gap.", "Without spin–orbit coupling, the gap in r²SCAN+rVV10 of a compound of Pb, Bi or Po can be far wider than the real one, as it is in PbTe and Bi₂Te₃."], "caution": "Some of these results are doubtful; see the notes after them.", "structure": {"cell": {"a": 9.326, "b": 9.983, "c": 9.86, "beta": 111.53}, "sites": [["Pb", "4e", 0, 0.068, 0.25], ["Pd", "4c", 0.25, 0.25, 0], ["Br", "4e", 0, 0.7627, 0.25], ["Br", "8f", 0.0744, 0.3233, 0.1199], ["Br", "8f", 0.2177, 0.0131, 0.06]], "relaxed_in": "r²SCAN+rVV10", "starting_structure": "a calculated one from the Alexandria database"}, "values": {"magnetic_order": "antiferromagnetic", "kind_of_order_is_decided_in_this_method": false, "net_moment_μB_per_formula_unit": 0.0, "site_moments_μB": {"Pd": [0.12, -0.12]}, "list_of_orders": [{"order": "the ground state's order (spins opposed in all of the Pd–Pd pairs at 5.40 Å)", "energy_meV_per_magnetic_atom": -11.1}, {"order": "no moments", "energy_meV_per_magnetic_atom": 0}]}, "ground_state": {"method": "r²SCAN+rVV10", "program": "dft", "energy_above_hull_meV_per_atom": 36}, "notes_on_the_results": {"notes": ["By their coarse meshes of k-points, the list's energies can be several meV off.", "The magnetic order is undecided, since the lowest states are too close to rank with confidence. The values are for one of them. Spins are opposed in all of the Pd–Pd pairs at 5.40 Å and in all at 6.83 Å. The spins form alternating (100) layers, 4.3 Å apart. The pairs that Br bridges at over 140° are Pd–Br–Pd at 5.40 Å (175°), all opposed.", "This is the lowest state found from seven collinear starts. The list's distances and energies, per Pd, are from rougher runs with fewer k-points, on the structure relaxed from parallel spins. With the full k-points, and relaxed only where that promised a gain, this state lies 1.5 meV per Pd below the state without moments. Relaxing this order promised next to no gain, so its structure is the one to which the parallel start relaxed.", "Its bands and formation energy have no values with spin–orbit coupling, since the further runs for that didn't find the crystal's gap again, even without the coupling."]}}